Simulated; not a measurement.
{"formula": "Cs2K3NaBr6", "space_group": "C2/m", "property": "effective masses", "method": {"name": "r²SCAN+rVV10 without spin–orbit coupling or phonons, as the bare bands' conductivity masses, averaged over each edge's carriers at 300 K", "program": "The DFT code and BoltzTraP2 26.3.1", "known_error": "We have no test on bands as narrow as its holes', whose masses depend strongly on the functional, and whose real carriers often hop as small polarons, while in our tests the electrons' masses of 12 semiconductors were 8% off HSE06's."}, "notes": ["A carrier's mass is the harmonic mean over directions.", "The distance to the next band is the least at one k-point, among the states within 0.1 eV of the edge.", "The remaining notes are on the crystal's structure and ground state.", "The gap of a halide in r²SCAN+rVV10 is typically 25 to 35% too narrow, by our tests."], "structure": {"cell": {"a": 8.288, "b": 14.244, "c": 8.124, "beta": 109.81}, "sites": [["Cs", "4g", 0, 0.1662, 0], ["K", "2c", 0, 0, 0.5], ["K", "4h", 0, 0.3291, 0.5], ["Na", "2b", 0, 0.5, 0], ["Br", "4i", 0.2918, 0, 0.2505], ["Br", "8j", 0.2405, 0.3477, 0.2629]], "relaxed_in": "r²SCAN+rVV10", "starting_structure": "a calculated one from the Alexandria database"}, "values": {"electron_mass_mₑ": 0.39, "electron_masses_by_direction_mₑ": {"at 9° from the normal to the ab plane": 0.38, "at 9° from a": 0.39, "along b": 0.4}, "electron_density_of_states_mass_mₑ": 0.38, "effective_density_of_conduction_states_at_300_K_per_cm3": 5.9e+18, "conduction_bottom_at": "Γ", "distance_to_the_next_conduction_band_eV": 1.63, "hole_mass_mₑ": 8.6, "hole_masses_by_direction_mₑ": {"along b": 7.0, "at 15° from [101]": 8.4, "at 14° from [10−1]": 11}, "hole_density_of_states_mass_mₑ": 8.2, "effective_density_of_valence_states_at_300_K_per_cm3": 5.9e+20, "valence_top_at": "Γ", "distance_to_the_next_valence_band_eV": 0.01}, "ground_state": {"method": "r²SCAN+rVV10", "program": "dft", "energy_above_hull_meV_per_atom": 52, "magnetic_order": "none"}, "run_times": {"this_property": ["r²SCAN+rVV10 single point with band energies, 5 runs (12 atoms, 3×3×3 k-mesh): from 6 s (bands at 189 k-points) to 28 s (bands at 320 k-points) on 16 vCPUs, summing to 75 s.", "r²SCAN+rVV10 single point with band energies (12 atoms, 3×3×3 k-mesh, bands at 5 k-points): 14 s on 4 vCPUs (Intel Xeon).", "BoltzTraP2, band interpolation and Boltzmann transport (12 atoms, 13 bands, 343 irreducible k-points): 18 s on 4 vCPUs (AMD EPYC).", "Together these used 22 vCPU-minutes."]}}